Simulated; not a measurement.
{"formula": "VNi2P2", "space_group": "P-3m1", "property": "altermagnetism and spin splitting", "method": {"name": "r²SCAN", "program": "dft", "known_error": "Its classing of a given order agreed with a second analysis for all 137 antiferromagnets in our tests, so it is as sure as the calculated order and structure."}, "notes": ["The remaining notes are on the crystal's structure and ground state.", "r²SCAN can give a metal moments that are too large, or that the real one lacks, and can choose the wrong order."], "caution": "The crystal's structure or ground state is in some doubt; see the notes after the results.", "values": {"is_altermagnet": false, "largest_spin_moment_within_a_sphere_μB": 1.18}, "structure": {"cell": {"a": 3.638, "c": 5.583}, "sites": [["V", "1a", 0, 0, 0], ["Ni", "2d", "1/3", "2/3", 0.3487], ["P", "2d", "1/3", "2/3", 0.7506]], "relaxed_in": "r²SCAN", "starting_structure": "a calculated one from the Alexandria database"}, "ground_state": {"method": "r²SCAN", "program": "dft", "energy_above_hull_meV_per_atom": 68, "magnetic_order": "antiferromagnetic"}, "notes_on_the_results": {"notes": ["In the calculated order, spins are opposed in 2/3 of the V–V pairs at 3.64 Å. The real crystal's pattern can be another.", "It isn't an altermagnet, since a translation takes one spin's atoms to the other's, which makes the two spins' bands the same at every k-point. None of the orders that were searched is one.", "The remaining notes are on the crystal's structure and ground state.", "A non-collinear magnetic order, of which none was calculated, is likely to be lower.", "In its magnetic order, a distortion strains the crystal by up to 0.7%, which is averaged out in the structure that is given."]}}